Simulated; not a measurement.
{"formula": "PbZrO4", "space_group": "I4_1/a", "property": "point defect", "of": {"defect": "O vacancy"}, "method": {"name": "DD-RSH-CAM supercell at one k-point, with the atoms held where r²SCAN left them after a search in PBEsol, and corrected for its size", "program": "VASP 6.6.1, with our DFT code for the band gap and the permittivities, and pydefect 0.10.1 for the correction", "known_error": "Seven anion vacancies' levels were 0.2 eV from measured ones on average."}, "notes": ["The remaining notes are on the crystal's structure and ground state.", "The gap in r²SCAN is typically 20 to 30% too narrow, by our tests."], "caution": "Some of these results are doubtful; see the notes after them.", "values": {"host_band_gap_eV": 3.54, "stable_charges": [2, 0], "further_charges_may_be_stable": true, "transition_levels": [{"charges": "+2/0", "above_valence_band_eV": 2.44, "below_conduction_band_eV": 1.1}]}, "structure": {"origin_choice": 2, "cell": {"a": 5.209, "c": 10.763}, "sites": [["Pb", "4a", 0, 0.25, 0.125], ["Zr", "4b", 0, 0.25, 0.625], ["O", "16f", 0.2166, 0.0267, 0.7816]], "relaxed_in": "r²SCAN", "starting_structure": "a calculated one from the Open Quantum Materials Database"}, "ground_state": {"method": "r²SCAN", "program": "our DFT code", "energy_above_hull_meV_per_atom": 47, "magnetic_order": "none"}, "notes_on_the_results": {"notes": ["Charges from +2 to 0 were calculated, in a supercell of 60 atoms whose images lie 9.8 Å apart. There, at one mean-value k-point, away from Γ, VASP relaxed six defect structures with PBEsol, and then, with r²SCAN, the best at each charge that the defect held. A relaxation stops, often at its first step in the second functional, once it is predicted to gain under 4 meV more in the first or 8 meV in the second, and that gain is counted. One that runs out of steps may have up to 50 meV left. The size correction (after Kumagai and Oba) uses a static permittivity taken as 172 to 197 by axis. In our DFT code's perturbation theory with r²SCAN a polar vibration is too near zero in frequency to fix the permittivity, and that vibration is taken as real and very soft.", "VASP then ran DD-RSH-CAM on three of the defect's structures and on the perfect cell, with the atoms held. Those are the states that were stable in r²SCAN or might become so, and the hybrid hasn't tested any other charge. The valence-band top is the perfect cell's highest level, moved by r²SCAN's step from its k-point to the true top, and the gap of 3.5 eV is DD-RSH-CAM's by our DFT code. These values leave out spin–orbit coupling, which widens the ground state's gap by 0.02 eV. DD-RSH-CAM's share of exact exchange falls from 100% at short range to 17% at long range, which is the inverse of the crystal's electronic permittivity, and is half way between at 0.3 Å. Where a band edge is made of d levels whose shell isn't full, DD-RSH-CAM's gap can be far too wide: by 1 to 3 eV in the monoxides from MnO to NiO (Liu et al., 2020, J. Phys.: Condens. Matter 32, 015502). In our tests it is 0.7 eV too wide in TiO₂, whose shell is empty, and in LiCoO₂, whose cobalt has no moment, it is 6.5 eV where HSE06 gives 4.2.", "As the Fermi level rises through the gap, the defect's charge goes from +2 to 0. (+2/0) lies 2.44 eV above the valence-band top and 1.10 eV below the conduction-band bottom. It takes more than one electron at once (negative U), and there the charge +1 lies 0.31 eV higher. No negative state was found to be stable in the gap.", "Counting from the valence-band top, the study from r²SCAN's energies, in HSE06's gap of 3.0 eV, has (+2/0) at 2.10 eV. That puts (+2/0) 0.88 eV below HSE06's conduction-band bottom.", "At a charge of +2, its nearest Pb (at first 2.09 Å away) moves about 0.15 Å outwards, its 2 nearest Zr (at first 2.13 to 2.34 Å away) move about 0.2 Å outwards, and its nearest O (at first 2.45 Å away) moves about 0.4 Å inwards. At a charge of 0, its nearest Pb (at first 2.09 Å away) moves about 0.35 Å inwards, its 2 nearest Zr (at first 2.13 to 2.34 Å away) move about 0.25 Å outwards, and its nearest O (at first 2.45 Å away) moves about 0.45 Å inwards.", "No run was made at a negative charge, since the search stops where PBEsol shows no level of the defect's own for more electrons, so such a state isn't ruled out."]}, "run_times": {"this_property": ["Our DFT code, r²SCAN DFPT permittivity and Born charges with their ground state (12 atoms, 5×5×5 k-mesh, further k-points of its own for the field's response): 32 s on 4 vCPUs (Intel Xeon 6975P-C).", "Our DFT code, RPA@r²SCAN dielectric matrix at one q-point with its ground state (12 atoms, 9 k-points, 1,311 empty bands, 150 eV screening cutoff): 12 s on 16 vCPUs (AMD EPYC).", "Our DFT code, DD-RSH-CAM single point (12 atoms, 75 k-points): 34 s on 16 vCPUs (Intel Xeon).", "Our DFT code, r²SCAN single point (12 atoms, 75 k-points): 10 s on 4 vCPUs (Intel Xeon 6975P-C).", "Our DFT code, HSE06 single point (12 atoms, 75 k-points): 20 s on 16 vCPUs (AMD EPYC).", "Our DFT code, r²SCAN single point with band energies (12 atoms, 128 k-points, bands at 4 k-points): 8 s on 4 vCPUs (AMD EPYC).", "Our DFT code, r²SCAN DFPT Γ-point phonons, permittivity and Born charges with their ground state (12 atoms, 5×5×5 k-mesh, further k-points of its own for the field's response): 4 s on one H100 GPU.", "Our DFT code, r²SCAN DFPT Γ-point phonons with their ground state (12 atoms, 432 k-points): 5 s on one H100 GPU.", "pydefect, finite-size charge corrections, 8 runs: 2 to 3 s each on 4 vCPUs (AMD EPYC), summing to 21 s.", "Its runs, timed or not, include those on the perfect crystal, and the semilocal search for the defect's structures."]}}